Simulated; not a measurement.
{"formula": "SrAlO(BO3)", "space_group": "Pccn", "property": "band gap", "method": {"name": "HSE06, without phonons or spin–orbit coupling, but for the values that name the coupling", "program": "dft"}, "notes": ["The remaining notes are on the crystal's structure and ground state.", "A crystal with this formula and space group has been made, but this one began from another, predicted structure, and needn't have the same arrangement of atoms."], "structure": {"cell": {"a": 8.871, "b": 15.18, "c": 5.716}, "sites": [["Sr", "8e", 0.1148, 0.1483, 0.1064], ["Al", "8e", 0.2411, 0.551, 0.1368], ["B", "8e", 0.0223, 0.6419, 0.8777], ["O", "8e", 0.0787, 0.6154, 0.0925], ["O", "8e", 0.1003, 0.6207, 0.6754], ["O", "8e", 0.1096, 0.1875, 0.635], ["O", "8e", 0.2274, 0.0137, 0.8883]], "relaxed_in": "r²SCAN", "starting_structure": "a calculated one from the Open Quantum Materials Database"}, "values": {"band_gap_eV": 6.49, "gap_type": "direct", "valence_top_at": "Γ", "conduction_bottom_at": "Γ", "least_direct_gap_eV": 6.49, "band_gap_with_spin_orbit_eV": 6.49}, "ground_state": {"method": "r²SCAN", "program": "dft", "energy_above_hull_meV_per_atom": 1, "band_gap_eV": 5.37, "magnetic_order": "none"}, "notes_on_the_results": {"notes": ["Spin–orbit coupling doesn't change the gap in r²SCAN on this structure, and so is taken not to change HSE06's."], "on_the_method": {"known_error": "In our tests on 19 crystals other than halides to which it gave over 6 eV, HSE06 missed the measured gap, mostly an edge of absorption, by 0.65 eV on average, and was usually too narrow."}}, "run_times": {"this_property": ["HSE06 single point with band energies (56 atoms, 8 k-points, bands at 4 k-points): 18 s on 32 vCPUs (AMD EPYC).", "r²SCAN+SOC single point with band energies (56 atoms, 12 k-points, with a search for the band edges over many further k-points): 35 s on 16 vCPUs (AMD EPYC).", "Together these used 19 vCPU-minutes.", "Of these, the runs added for a study of the band edges with spin–orbit coupling (methods run: r²SCAN+SOC) used 9.3 vCPU-minutes.", "A calculation may also rest on runs that weren't added for it."]}}